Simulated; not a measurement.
{"formula": "KCrS2", "space_group": "R-3m", "property": "refractive index and optical absorption", "method": {"name": "r²SCAN by independent particles, moved to HSE06's gap, without excitons, local fields, phonons or spin–orbit coupling", "program": "dft", "known_error": "We have no test on magnets, and in our tests on 54 other crystals with direct gaps over 1.2 eV, it missed the refractive index measured below the gap by 3% on average."}, "notes": ["In a magnet one shift for all transitions is crude, and those within an ion's own shell, which colour many such crystals, are missing.", "HSE06 can open a false gap in a magnetic chalcogenide, pnictide or intermetallic compound of V, Cr, Fe, Co or Ni that is really a metal, or make a real gap far too wide: in one of our tests three times the measured one.", "The onsets share the error of HSE06's gap. In our tests on 44 magnetic insulators of 3d metals, HSE06 missed the measured gap, mostly an edge of absorption, by 0.7 eV on average, and was usually too wide.", "Coordinates of k are in the reciprocal axes of the conventional cell.", "The remaining notes are on the crystal's structure and ground state.", "r²SCAN can choose the wrong magnetic order, or give one to a crystal that really has none."], "caution": "Some of these results are doubtful; see the notes after them.", "structure": {"cell": {"a": 3.649, "c": 21.251}, "sites": [["K", "3a", 0, 0, 0], ["Cr", "3b", 0, 0, 0.5], ["S", "6c", 0, 0, 0.2261]], "relaxed_in": "r²SCAN", "starting_structure": "a measured one from the Crystallography Open Database"}, "values": {"refractive_index_at_long_wavelengths": 2.44, "electronic_permittivity": 5.97, "refractive_index_at_589_nm": 2.65, "refractive_index_at_589_nm_by_polarisation": {"across c": 2.75, "along c": 2.42}, "birefringence_at_long_wavelengths": 0.239, "birefringence_at_589_nm": 0.331, "abbe_number": null, "onset_of_direct_absorption_at_1_per_μm_eV": 2.91, "onset_above_band_gap_eV": 0.44, "onset_of_direct_absorption_at_10_per_μm_eV": 3.06, "direct_absorption_at_589_nm_per_μm": 0, "efficiency_of_an_ideal_solar_cell_0.5_μm_thick_by_direct_absorption_percent": 4.7}, "ground_state": {"method": "r²SCAN", "program": "dft", "energy_above_hull_meV_per_atom": 0, "magnetic_order": "ferromagnetic", "kind_of_order_is_decided_in_this_method": false}, "notes_on_the_results": {"notes": ["Every transition is moved up by 0.93 eV, which makes the least direct gap 2.88 eV, as in HSE06. The band gap in HSE06 is 2.47 eV, and without phonons nothing is absorbed between the two.", "The transition across r²SCAN's least direct gap, at a point near k = (0.22, 0, 0.93), is weak: its Kane energy 2|p|²/m is 0.27 eV, as a mean over polarisations (0.01 across c and 0.80 along c). The first transition at that point whose mean Kane energy is 1 eV or more lies 0.50 eV higher.", "The polarisations' onsets lie close together: their spread, from where one reaches 1 per μm to where all do, is 0.06 eV.", "Up to 10 eV, the mean ε₂, smoothed, has peaks of 7.6 at 3.7 eV, 8.5 at 5.4 eV and 4.4 at 8.1 eV.", "The mean index rises by 0.2144 from 656 to 486 nm, for an Abbe number of 7.7, which doesn't count, since with phonons the crystal would absorb some of that light across its indirect gap.", "Sunlight (AM1.5G) offers 6.6 mA/cm² above the band gap of 2.47 eV, of which a film 500 nm thick on a mirror, with no reflection at its front, absorbs 2.4 by direct transitions. With only the radiative loss of a perfect absorber with that gap, a film's efficiency would be 4.7%. With so indirect a gap a real film also absorbs with a phonon's help, as silicon does, and could be far more efficient.", "The remaining notes are on the crystal's structure and ground state.", "The magnetic order is undecided, since the lowest states are too close to rank with confidence.", "The gap depends on the order: in r²SCAN and on the same k-points, another state, with opposed spins and no net moment, has a gap that is 0.19 eV wider.", "Without a U, the gap in r²SCAN of a compound with moments on an open d shell can be several times too narrow."]}, "run_times": {"this_property": ["HSE06 single point with band energies (4 atoms, 100 k-points, bands at 6 k-points, spin-polarised): 12 s on 16 vCPUs (AMD EPYC).", "r²SCAN single point with independent-particle optics, 2 runs (4 atoms, 512 k-points, spin-polarised): 16 s (1 k-point for the optics, 13 empty bands) and 75 s (22 empty bands) on 4 vCPUs (AMD EPYC).", "Together these used 9.3 vCPU-minutes."]}}